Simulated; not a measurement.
{"formula": "Ag25Bi3O18", "space_group": "P-3", "property": "spin–orbit splittings at the band edges", "method": {"name": "r²SCAN with spin–orbit coupling", "program": "dft", "known_error": "In our tests on 11 semiconductors with no atom heavier than tellurium, r²SCAN's split-off energies were typically 5% under the measured ones (in Carrier and Wei, arXiv:cond-mat/0403409), while its gaps are usually too narrow, and its spin splittings have had only one test against measurement (Sakano et al., arXiv:1205.3005)."}, "notes": ["The bands, and so the gap, were made self-consistent with spin–orbit coupling, with no atom moved.", "The crystal has an inversion, which with time reversal keeps every level twofold, so no band's spins are split.", "Coordinates of k are in the reciprocal axes of the conventional cell.", "The remaining notes are on the crystal's structure and ground state.", "r²SCAN puts Cu's and Ag's filled d levels too high, so such a compound's gap is typically 0.8 to 1.5 eV too narrow, and can close."], "caution": "The crystal's structure or ground state is in some doubt; see the notes after the results.", "values": {"r²SCAN_gap_without_the_coupling_eV": 0.39, "r²SCAN_gap_with_the_coupling_eV": 0.37, "valence_top_at": "Γ", "conduction_bottom_at": "near k = (0.67, −0.33, 0.03)", "valence_spin_splitting_meV": 0, "valence_spin_splitting_coefficient_α_eV_Å": 0, "conduction_spin_splitting_meV": 0, "conduction_spin_splitting_coefficient_α_eV_Å": 0}, "structure": {"cell": {"a": 11.59, "c": 6.276}, "sites": [["Ag", "1a", 0, 0, 0], ["Ag", "3e", 0.5, 0, 0], ["Ag", "3f", 0.5, 0, 0.5], ["Ag", "6g", 0.0186, 0.2676, 0.1551], ["Ag", "6g", 0.0501, 0.7439, 0.3382], ["Ag", "6g", 0.234, 0.4831, 0.7465], ["Bi", "1b", 0, 0, 0.5], ["Bi", "2d", "1/3", "2/3", 0.2315], ["O", "6g", 0.0756, 0.1715, 0.7032], ["O", "6g", 0.1564, 0.4646, 0.0556], ["O", "6g", 0.1835, 0.6742, 0.4451]], "relaxed_in": "r²SCAN", "starting_structure": "a measured one from the Crystallography Open Database"}, "ground_state": {"method": "r²SCAN", "program": "dft", "energy_above_hull_meV_per_atom": 0, "magnetic_order": "none"}, "notes_on_the_results": {"notes": ["Without the coupling, neither edge is a threefold level that lies clear of the other bands, so no split-off energy is given.", "The remaining notes are on the crystal's structure and ground state.", "The ground state's band edges weren't searched for again with spin–orbit coupling, so its gap with that may be too wide."]}, "run_times": {"this_property": ["r²SCAN+SOC single point with band energies (46 atoms, 24 k-points, with a search for the band edges over many further k-points): 89 s on 16 vCPUs (AMD EPYC)."]}}